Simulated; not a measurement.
{"formula": "ZrP2O7", "space_group": "Pa-3", "property": "Raman spectrum", "method": {"name": "harmonic modes at Γ, from force constants, Born charges and Raman tensors by perturbation theory in r²SCAN, with Placzek's formula for a powder's areas at 532 nm and 300 K, off resonance", "program": "The DFT code, with our own scripts for the modes, their symmetries and their areas", "known_error": "In our tests on 40 insulators, half of 110 measured Raman lines were met within 1.4%, and nine in ten within 7%; none of those crystals had an imaginary mode at Γ."}, "notes": ["Strongest means of largest area. Widths aren't calculated, and a narrow line may stand taller.", "Only a few kinds of bond are examined in naming a mode's motion, so it may also stretch others.", "An imaginary frequency means that in r²SCAN the crystal would distort along that vibration.", "The remaining notes are on the crystal's structure and ground state.", "A real form can lie above another if it is made at high pressure or temperature. DFT can also misrank two forms, as r²SCAN puts rutile above anatase, and hcp Co above bcc.", "The gap in r²SCAN is typically 20 to 30% too narrow, by our tests."], "caution": "Some of these results are doubtful; see the notes after them.", "structure": {"cell": {"a": 8.469}, "sites": [["Zr", "4a", 0, 0, 0], ["P", "8c", 0.3928, 0.3928, 0.3928], ["O", "4b", 0.5, 0.5, 0.5], ["O", "24d", 0.0572, 0.7241, 0.4217]], "relaxed_in": "r²SCAN", "starting_structure": "a calculated one from the Materials Project"}, "values": {"lines_allowed_by_symmetry": 20, "strongest_line_cm-1": null, "strongest_line_percent_of_area": null, "strongest_line_efficiency_1e-9_per_cm_per_sr": null, "total_efficiency_1e-9_per_cm_per_sr": null, "lines": [{"frequency_cm-1": 96, "symmetry": "Tg", "area_percent_of_strongest": null, "kinetic_energy_and_motion": "O 99%; turns P₂O₇ groups"}, {"frequency_cm-1": 194, "symmetry": "Tg", "area_percent_of_strongest": null, "kinetic_energy_and_motion": "O 91%; turns P₂O₇ groups"}, {"frequency_cm-1": 208, "symmetry": "Ag", "area_percent_of_strongest": null, "kinetic_energy_and_motion": "O 99%; turns P₂O₇ groups"}, {"frequency_cm-1": 238, "symmetry": "Eg", "area_percent_of_strongest": null, "kinetic_energy_and_motion": "O 85%; turns P₂O₇ groups"}, {"frequency_cm-1": 244, "symmetry": "Tg", "area_percent_of_strongest": null, "kinetic_energy_and_motion": "O 89%; turns P₂O₇ groups"}, {"frequency_cm-1": 299, "symmetry": "Tg", "area_percent_of_strongest": null, "kinetic_energy_and_motion": "O 91%; bends P₂O₇ groups"}, {"frequency_cm-1": 303, "symmetry": "Ag", "area_percent_of_strongest": null, "kinetic_energy_and_motion": "O 90%; bends P₂O₇ groups"}, {"frequency_cm-1": 312, "symmetry": "Eg", "area_percent_of_strongest": null, "kinetic_energy_and_motion": "O 97%; bends P₂O₇ groups"}, {"frequency_cm-1": 354, "symmetry": "Tg", "area_percent_of_strongest": null, "kinetic_energy_and_motion": "O 87%; bends P₂O₇ groups"}, {"frequency_cm-1": 361, "symmetry": "Tg", "area_percent_of_strongest": null, "kinetic_energy_and_motion": "O 90%; bends P₂O₇ groups"}, {"frequency_cm-1": 551, "symmetry": "Eg", "area_percent_of_strongest": null, "kinetic_energy_and_motion": "O 55%, P 45%; bends P₂O₇ groups"}, {"frequency_cm-1": 557, "symmetry": "Tg", "area_percent_of_strongest": null, "kinetic_energy_and_motion": "O 58%, P 42%; bends P₂O₇ groups"}, {"frequency_cm-1": 560, "symmetry": "Tg", "area_percent_of_strongest": null, "kinetic_energy_and_motion": "O 53%, P 47%; bends P₂O₇ groups"}, {"frequency_cm-1": 715, "symmetry": "Ag", "area_percent_of_strongest": null, "kinetic_energy_and_motion": "P 77%, O 23%; stretches P–O symmetrically"}, {"frequency_cm-1": 724, "symmetry": "Tg", "area_percent_of_strongest": null, "kinetic_energy_and_motion": "P 74%, O 26%; stretches P–O symmetrically"}, {"frequency_cm-1": 1090, "symmetry": "Eg", "area_percent_of_strongest": null, "kinetic_energy_and_motion": "O 63%, P 37%; stretches P–O antisymmetrically"}, {"frequency_cm-1": 1092, "symmetry": "Tg", "area_percent_of_strongest": null, "kinetic_energy_and_motion": "O 62%, P 38%; stretches P–O antisymmetrically"}, {"frequency_cm-1": 1143, "symmetry": "Tg", "area_percent_of_strongest": null, "kinetic_energy_and_motion": "O 87%; stretches P–O symmetrically"}, {"frequency_cm-1": 1172, "symmetry": "Ag", "area_percent_of_strongest": null, "kinetic_energy_and_motion": "O 89%; stretches P–O symmetrically"}, {"frequency_cm-1": 1283, "symmetry": "Tg", "area_percent_of_strongest": null, "kinetic_energy_and_motion": "O 66%, P 34%; stretches P–O antisymmetrically"}], "optical_modes_by_where_symmetry_allows_them": {"Raman": "4Ag + 4Eg + 12Tg", "infrared": "17Tu", "neither Raman nor infrared": "6Au + 6Eu"}, "mean_electronic_permittivity": 2.74}, "ground_state": {"method": "r²SCAN", "program": "dft", "energy_above_hull_meV_per_atom": 18, "magnetic_order": "none"}, "notes_on_the_results": {"notes": ["By the unsettled areas, the line of largest area, at 1090 cm⁻¹ and of symmetry Eg, has an efficiency of 145 × 10⁻⁹ per cm and steradian, and 60% of the area of all the lines. Together, they have 240 × 10⁻⁹ per cm and steradian.", "No strongest line or area counts as a value, since the structure is unstable as calculated.", "For the three strongest lines by the unsettled areas, the sites with at least 15% of the kinetic energy are: O2 (63%) and P (37%) in the Eg line at 1090 cm⁻¹; O2 (62%) and P (38%) in the Tg line at 1092 cm⁻¹; O2 (85%) in the Eg line at 238 cm⁻¹. An element's sites are numbered in the structure's order.", "An imaginary mode, Eu at 48i cm⁻¹, isn't Raman-active, and so isn't among the lines.", "Its harmonic spectrum, by frozen waves, has a mode of 83i cm⁻¹ at R, so the crystal may distort at 0 K, and all of this is for the undistorted structure.", "The remaining notes are on the crystal's structure and ground state.", "The crystal lies 18 meV per atom above another structure of this formula, one built by analogy with a form of HfP₂O₇, in space group P2_1/c."]}, "run_times": {"this_property": ["r²SCAN DFPT Γ-point phonons, permittivity and Born charges with their ground state (40 atoms, 3×3×3 k-mesh, further k-points of its own for the field's response): 87 s on 16 vCPUs (AMD EPYC).", "r²SCAN DFPT Raman tensors and χ⁽²⁾ with their ground state (40 atoms, 2×2×2 k-mesh, further k-points of its own for the field's response): 2.0 min on 16 vCPUs (AMD EPYC).", "Together these used 55 vCPU-minutes."]}}